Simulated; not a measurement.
{"formula": "Ti6PdGe2", "space_group": "P-62m", "property": "relaxed structure and formation energy", "method": {"name": "r²SCAN", "program": "dft", "known_error": "On alloys and other crystals with few anions or none in our tests, it missed measured formation enthalpies by 0.05 eV per atom and volumes by 1.5% on average. Its competing phases and elements may have used any of our builds. Put on one zero, their energies agreed within 0.13 meV per atom in nine of ten, but about one magnetic run in fifty ended in another state."}, "notes": ["A learned potential took the relaxation's first steps, and DFT finished it. No distortion of lower symmetry was looked for, except any that an order of spins or orbitals brings, so the crystal may be unstable against one.", "The hull is built from a list of measured and predicted phases of these elements, in the same method. Most of those were relaxed by a learned potential and then loosely by DFT, which in a few left the potential's cell as it was.", "In our tests the cohesive energies of 22 transition metals missed by 0.4 eV per atom on average, and a compound carries its elements' errors in proportion.", "The states at the Fermi level are averaged over about 0.1 eV.", "A label such as Ti1 counts that element's sites, in the structure's order.", "The formation energy is relative to ω-Ti (lower in r²SCAN than its usual form), fcc Pd (ferromagnetic in r²SCAN, unlike the real metal; the moments lower that metal by about 10 meV per Pd atom) and diamond Ge.", "Our list of phases has no other structure of this formula, so none was compared.", "r²SCAN can give a metal moments that are too large, or that the real one lacks, and can choose the wrong order."], "structure": {"cell": {"a": 7.191, "c": 3.306}, "sites": [["Ti", "3f", 0.4082, 0, 0], ["Ti", "3g", 0.7321, 0, 0.5], ["Pd", "1a", 0, 0, 0], ["Ge", "2d", "1/3", "2/3", 0.5]], "relaxed_in": "r²SCAN", "before_relaxation": {"source": "a guess, made by putting other elements into a structure that a learned potential had relaxed, and scaling its cell", "space_group": "P-62m", "cell": {"a": 7.399, "c": 3.193}, "sites": [["Ti", "3f", 0.3948, 0, 0], ["Ti", "3g", 0.7423, 0, 0.5], ["Pd", "1a", 0, 0, 0], ["Ge", "2d", "1/3", "2/3", 0.5]]}}, "values": {"formation_energy_eV_per_atom": -0.529, "energy_above_hull_meV_per_atom": 69, "cohesive_energy_eV_per_atom": 4.97, "band_gap_eV": 0.0, "states_at_fermi_level_per_eV_per_atom": 0.55, "unenhanced_sommerfeld_coefficient_mJ_per_K2_per_mol_of_atoms": 1.3, "density_g_per_cm3": 6.04, "volume_Å3_per_atom": 16.45, "magnetic_order": "antiferromagnetic", "kind_of_order_is_decided_in_this_method": true, "net_moment_μB_per_formula_unit": 0.0, "dimensions_of_bonding": 3, "is_polar": false, "nearest_neighbours_Å": {"Ti–Pd": 2.54, "Ti–Ge": 2.66}, "neighbours": {"Ti1": "4 Ge at 2.73 Å, 8 Ti (2 at 2.86, 4 at 3.07 and 2 at 3.31 Å) and 1 Pd at 2.94 Å", "Ti2": "2 Pd at 2.54 Å, 2 Ge at 2.66 Å and 10 Ti at 2.86 to 3.34 Å", "Pd": "9 Ti (6 at 2.54 and 3 at 2.94 Å)", "Ge": "9 Ti (3 at 2.66 and 6 at 2.73 Å)"}, "shortest_distances_of_other_pairs_Å": {"Pd–Pd": 3.31, "Ge–Ge": 3.31}, "lowest_mixture_of_other_formulas": [{"formula": "Ti2Ge", "space_group": "P-62m", "share_of_atoms": 0.667, "formation_energy_eV_per_atom": -0.67, "structure_is_from": "Alexandria"}, {"formula": "Ti2Pd", "space_group": "I4/mmm", "share_of_atoms": 0.333, "formation_energy_eV_per_atom": -0.453, "structure_is_from": "the Materials Project"}], "energy_above_that_mixture_meV_per_atom": 69}, "run_times": {"relaxation_and_ground_state": ["The learned potential PET-MAD, first guess at the structure, which DFT may not use (9 atoms): 15 s on 4 vCPUs (AMD EPYC).", "r²SCAN single point, 14 runs (9 atoms): from 9 s (275 k-points, light settings) to 33 s (112 k-points, spin-polarised) on 4 vCPUs (AMD EPYC), summing to 4.8 min.", "r²SCAN single point, 4 runs (18 atoms, spin-polarised): from 20 s (150 k-points, light settings) to 73 s (512 k-points) on 16 vCPUs (AMD EPYC), summing to 2.6 min.", "r²SCAN relaxation, 2 runs (9 atoms, 297 k-points, 5 steps): 20 to 21 s each on 4 vCPUs (AMD EPYC).", "r²SCAN relaxation (18 atoms, 135 k-points, spin-polarised, 6 steps): 49 s on 16 vCPUs (AMD EPYC).", "r²SCAN single point with band energies (18 atoms, 512 k-points, bands at 141 k-points, spin-polarised): 2.1 min on 16 vCPUs (AMD EPYC).", "Together these used 1.8 vCPU-hours."]}}